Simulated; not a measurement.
{"formula": "CsF", "space_group": "Fm-3m", "property": "the elastic constants, and the bulk, shear and Young's moduli", "method": {"name": "small strains, starting from the crystal as relaxed in r²SCAN", "program": "our DFT code", "run_in": "r²SCAN", "as_run": ["Our DFT code strained the relaxed crystal, in r²SCAN."], "in_general": "The cell is strained slightly along each independent direction, its atoms are relaxed, and the elastic constants are read from the stresses, in the ground state's own method and magnetic order. The moduli are Hill's means for a dense polycrystal at 0 K. They say how a perfect crystal gives at first, and nothing of when it yields or breaks. Our DFT code, VASP or ABINIT gives the forces and stresses, and our own scripts fit the constants to them. Outside our DFT code they also relax the atoms, and they correct VASP's stress for its cutoff."}, "notes": ["Our DFT code strained the relaxed crystal, in r²SCAN."], "structure": {"cell": {"a": 6.012}, "sites": [["Cs", "4a", 0, 0, 0], ["F", "4b", 0.5, 0.5, 0.5]], "relaxed_in": "r²SCAN", "starting_structure": "a measured one from the Crystallography Open Database"}, "values": {"bulk_modulus_in_GPa": 26, "shear_modulus_in_GPa": 11, "Young's_modulus_in_GPa": 28}, "notes_on_the_results": {"notes": ["Elastic constants in GPa (atoms relaxed under strains of about 1%): C₁₁ = 51.1, C₁₂ = 13.4, C₄₄ = 7.2.", "A polycrystal, by Hill's mean: bulk modulus 25.9 GPa, shear modulus 10.7 GPa, Young's modulus 28.2 GPa, Poisson's ratio 0.32."]}, "run_times": {"this_calculation": ["Our DFT code, r²SCAN relaxation in a fixed cell for the elastic constants, 2 runs (2 atoms, 7×7×7 k-mesh, 1 step): 2 to 3 s each on 4 vCPUs."]}}